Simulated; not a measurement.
{"formula": "Na2UF6", "space_group": "P-3", "property": "refractive index and optical absorption", "method": {"name": "r²SCAN+U by independent particles, moved to HSE06's gap, without excitons, local fields, phonons or spin–orbit coupling", "program": "dft", "known_error": "We have no test on magnets, and in our tests on 54 other crystals with direct gaps over 1.2 eV, it missed the refractive index measured below the gap by 3% on average."}, "notes": ["Spin–orbit coupling, which is left out, splits a partly filled f shell, and may change the gap and this spectrum markedly.", "The onsets share the error of HSE06's gap. We have no test on such magnets, and in our tests on four magnetic dioxides of actinides HSE06 missed the measured gap by 0.3 eV on average.", "Coordinates of k are in the reciprocal axes of the conventional cell.", "The remaining notes are on the crystal's structure and ground state.", "The ground state's moments on uranium are the spins alone, without the orbital moments that spin–orbit coupling brings. The real moments on uranium, and their order, may be quite different, or they may vanish.", "In our tests on UO₂, CeO₂ and CeF₃, the gap in r²SCAN+U was about 1 to 3 eV too narrow (against the measured gaps in Chen and Kaltsoyannis, J. Phys. Chem. C 126, 11426, 2022; Lukens et al., Chemical Science, 2023; and Itoh et al., Journal of Luminescence, 2009).", "With spin–orbit coupling a gap in r²SCAN+U is usually too narrow, so it needn't be nearer the real one than the gap without.", "r²SCAN+U can choose the wrong magnetic order, or give one to a crystal that really has none."], "caution": "Some of these results are doubtful; see the notes after them.", "structure": {"cell": {"a": 6.085, "c": 7.165}, "sites": [["Na", "1a", 0, 0, 0], ["Na", "1b", 0, 0, 0.5], ["Na", "2d", "1/3", "2/3", 0.1255], ["U", "2d", "1/3", "2/3", 0.6428], ["F", "6g", 0.0841, 0.3917, 0.393], ["F", "6g", 0.0925, 0.384, 0.8559]], "relaxed_in": "r²SCAN+U (U = 1 eV on uranium)", "starting_structure": "a measured one from the Crystallography Open Database"}, "values": {"refractive_index_at_long_wavelengths": 1.53, "electronic_permittivity": 2.34, "refractive_index_at_589_nm": 1.54, "refractive_index_at_589_nm_by_polarisation": {"across c": 1.53, "along c": 1.55}, "birefringence_at_long_wavelengths": 0.019, "birefringence_at_589_nm": 0.021, "abbe_number": 68, "onset_of_direct_absorption_at_1_per_μm_eV": 4.48, "onset_above_band_gap_eV": 0.77, "onset_of_direct_absorption_at_10_per_μm_eV": 6.93, "direct_absorption_at_589_nm_per_μm": 0, "efficiency_of_an_ideal_solar_cell_0.5_μm_thick_by_direct_absorption_percent": 0.0}, "ground_state": {"method": "r²SCAN+U", "program": "dft", "energy_above_hull_meV_per_atom": 0, "magnetic_order": "antiferromagnetic", "kind_of_order_is_decided_in_this_method": false}, "notes_on_the_results": {"notes": ["Every transition is moved up by 1.61 eV, which makes the least direct gap 3.71 eV, as in HSE06. That is also its band gap.", "The transition across r²SCAN+U's least direct gap, at a point near k = (0.33, 0.32, 0.47), is forbidden or nearly so: its Kane energy 2|p|²/m is under 0.01 eV. No transition at that point up to 3.0 eV higher has a mean Kane energy of 1 eV.", "Direct absorption that is under 1 per μm, but can still matter in a thick piece, begins at the least direct gap of 3.71 eV.", "Some polarisation reaches 1 per μm at 4.47 eV, but from 4.58 to 4.91 eV none does, and only at 4.95 eV do they all. By axis, it is first reached at 4.47 eV across c and 4.92 eV along c. In between, the strongest absorption falls back to 0.00 per μm, at 4.66 eV.", "Up to 11 eV, the mean ε₂, smoothed, has peaks of 0.11 at 5.0 eV, 0.65 at 7.1 eV and 2.2 at 8.4 eV.", "In a magnet one shift for all transitions is crude, and those within an ion's own shell, which colour many such crystals, are missing. With uranium, spin–orbit coupling could lower the edge by anything from almost nothing to about 1.2 eV, depending on which states form it. If p, d or f levels of uranium form a band edge, spin–orbit coupling mixes them, which can brighten a weak or forbidden transition, though not one that parity forbids, and can shrink the spread between polarisations. r²SCAN+U misplaces the f levels of uranium, so the transitions from or to them are unreliable.", "A weaker band lies below the main absorption, and the onset at 1 per μm may be either's.", "The remaining notes are on the crystal's structure and ground state.", "The crystal's relaxation began in space group P3 with 18 atoms in the primitive cell, and ended within 0.03 Å of the higher symmetry of space group P-3.", "The magnetic order is undecided, since the lowest states are too close to rank with confidence.", "The gap depends on the order: in r²SCAN+U and on the same k-points, another state, with a net moment of 2.0 μB per formula unit, has a gap that is 0.14 eV narrower."]}, "run_times": {"this_property": ["HSE06 single point with band energies, 2 runs (18 atoms, 36 k-points, bands at 4 k-points, spin-polarised): 2.6 to 2.8 min each on 16 vCPUs (AMD EPYC).", "PBEsol+U single point, 2 runs (18 atoms, 12 k-points, spin-polarised): 8 to 9 s each on 4 vCPUs (AMD EPYC).", "PBEsol+U search for the lowest filling of the orbitals (18 atoms, 12 k-points, spin-polarised, light settings): 37 s on 4 vCPUs (AMD EPYC).", "r²SCAN+U single point with independent-particle optics, 2 runs (18 atoms, 180 k-points, spin-polarised): 47 s (1 k-point for the optics, 50 empty bands) and 14 min (76 empty bands) on 16 vCPUs (AMD EPYC).", "Together these used 5.4 vCPU-hours."]}}